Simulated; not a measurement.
{"formula": "MgZnO2", "space_group": "R-3m", "property": "Seebeck coefficient against doping and temperature", "of": {"carriers": "electrons"}, "method": {"name": "Boltzmann equation at a constant relaxation time, on HSE06's bands with spin–orbit coupling, as our own script fitted them to its levels and r²SCAN's", "program": "The DFT code and BoltzTraP2 26.3.1"}, "notes": ["BoltzTraP2 interpolated the bands from 443 k-points that symmetry leaves distinct, and misses further points near the edges by about 2 meV.", "Each mass is that of one parabolic band with as many electrons and the same conductivity or Seebeck coefficient.", "The values without an axis are for grains of all orientations side by side.", "While one sign of carrier conducts, the coefficient depends on how the relaxation time changes with energy, and not on its length. The second set of values has scattering in proportion to the density of states, which in doped crystals missed measurements by more, nearly always falling short, and sometimes had the wrong sign.", "The highest power factor is sought among the dopings of 10¹⁷ to 10²¹ per cm³ that give the coefficient the carriers' own sign, and leave the Fermi level within 0.5 eV of the gap.", "Doping only moves the Fermi level in the static crystal's bands, which is crude at 10²¹ per cm³. Phonon drag and polarons are left out, and whether the crystal can be so doped or so heated isn't calculated.", "The remaining notes are on the crystal's structure and ground state.", "The gap in r²SCAN is typically 20 to 30% too narrow, by our tests."], "caution": "Some of these results are doubtful; see the notes after them.", "structure": {"cell": {"a": 3.001, "c": 14.626}, "sites": [["Mg", "3a", 0, 0, 0], ["Zn", "3b", 0, 0, 0.5], ["O", "6c", 0, 0, 0.2523]], "relaxed_in": "r²SCAN", "starting_structure": "a calculated one from the Alexandria database"}, "values": {"net_doping_per_cm3": [1e+18, 1e+19, 1e+20, 1e+21], "seebeck_coefficient_microvolt_per_K": {"300 K": [-339, -157, -43, null], "600 K": [-429, -237, -83, null], "900 K": [-483, -288, -117, null]}, "seebeck_coefficient_with_scattering_by_density_of_states_microvolt_per_K": {"300 K": [-289, -118, -25, null], "600 K": [-380, -191, -52, null], "900 K": [-432, -239, -79, null]}, "seebeck_coefficient_by_axis_microvolt_per_K": {"a": {"300 K": [-339, -157, -43, null], "600 K": [-429, -237, -83, null], "900 K": [-483, -288, -117, null]}, "c": {"300 K": [-338, -156, -43, null], "600 K": [-429, -237, -83, null], "900 K": [-482, -288, -117, null]}}, "conductivity_over_relaxation_time_1e18_per_ohm_m_s": {"300 K": [0.092, 0.91, 8.5, null], "600 K": [0.09, 0.89, 8.4, null], "900 K": [0.087, 0.87, 8.3, null]}, "conductivity_over_relaxation_time_by_axis_1e18_per_ohm_m_s": {"a": {"300 K": [0.091, 0.9, 8.4, null], "600 K": [0.089, 0.88, 8.3, null], "900 K": [0.086, 0.86, 8.2, null]}, "c": {"300 K": [0.095, 0.93, 8.7, null], "600 K": [0.092, 0.91, 8.6, null], "900 K": [0.089, 0.89, 8.4, null]}}, "fermi_level_above_the_conduction_band_bottom_eV": {"300 K": [-0.03, 0.04, 0.25, null], "600 K": [-0.13, 0.01, 0.24, null], "900 K": [-0.24, -0.05, 0.22, null]}, "conductivity_mass_in_electron_masses": {"300 K": [0.31, 0.31, 0.33, null], "600 K": [0.31, 0.32, 0.34, null], "900 K": [0.32, 0.32, 0.34, null]}, "seebeck_mass_in_electron_masses": {"300 K": [0.3, 0.3, 0.31, null], "600 K": [0.3, 0.3, 0.31, null], "900 K": [0.31, 0.31, 0.31, null]}, "highest_power_factor_over_relaxation_time_1e10_W_per_m_K2_s": {"300 K": 2.3, "600 K": 6.3, "900 K": 11}, "doping_at_that_power_factor_per_cm3": {"300 K": 2e+19, "600 K": 4e+19, "900 K": 8e+19}, "seebeck_coefficient_at_that_power_factor_microvolt_per_K": {"300 K": -128, "600 K": -132, "900 K": -134}, "gap_of_these_bands_eV": 4.47}, "ground_state": {"method": "r²SCAN", "program": "dft", "energy_above_hull_meV_per_atom": 50, "magnetic_order": "none"}, "notes_on_the_results": {"notes": ["The bands are r²SCAN's, corrected by a fit to HSE06's own levels at 76 k-points. Near the edges the fit misses a point that is left out of it by about 3 meV, on average.", "The bands have a gap of 4.47 eV, against a gap of 3.38 eV in r²SCAN with spin–orbit coupling.", "Within 0.3 eV of their bottom, the conduction bands have minima at Γ (one valley).", "A null Seebeck coefficient at one doping is where the Fermi level would lie over 0.5 eV beyond the gap, which wasn't calculated."], "on_the_method": {"known_error": "In our only tests with gaps over 1 eV in r²SCAN, on three oxides and TiCoSb, whose gaps reach 2.2 eV, it fell short of all 14 measured coefficients, typically by a third."}}, "run_times": {"this_property": ["r²SCAN+SOC single point with band energies, 5 runs (4 atoms, 256 k-points): from 6 s (bands at 10 k-points) to 14 s (bands at 132 k-points) on 4 vCPUs (AMD EPYC), summing to 42 s.", "r²SCAN+SOC single point with band energies (4 atoms, 256 k-points, bands at 297 k-points): 9 s on 16 vCPUs (AMD EPYC).", "Gaussian-process model of a hybrid's correction to the bands, 3 runs: 2 s each on 4 vCPUs, summing to 6 s.", "HSE06+SOC single point with band energies, 2 runs (4 atoms, 196 k-points, light settings): 26 s (bands at 28 k-points) and 26 s (bands at 20 k-points) on 16 vCPUs (AMD EPYC).", "BoltzTraP2, band interpolation and Boltzmann transport (4 atoms, 6 bands, 443 irreducible k-points): 15 s on 4 vCPUs (AMD EPYC).", "BoltzTraP2, band interpolation and search for valleys (4 atoms, 6 bands, 443 irreducible k-points): 12 s on 4 vCPUs (AMD EPYC).", "Together these used 21 vCPU-minutes."]}}